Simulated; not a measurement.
{"formula": "Cu6Fe2SnS8", "space_group": "P-4m2", "property": "lattice thermal conductivity", "of": {"temperature_K": 300}, "method": {"name": "the phonons' Boltzmann equation with three-phonon, four-phonon and isotope scattering but none by spins, and wave-like tunnelling between branches, on forces from r²SCAN", "program": "The DFT code, phono3py 4.13 and FourPhonon 1.3, with our own scripts for the force constants", "known_error": "In our test of r²SCAN near 300 K on 44 crystals that are bonded in three dimensions, it lay typically 13% above single crystals' measured values and 50% above polycrystals', and one in ten was off by a factor of 2. None of those was a metal or a magnet, or held hydrogen."}, "notes": ["The conductivity is a mean over directions, for the perfect lattice as it is at 0 K, whether or not that survives to this temperature.", "The force constants were fitted to the forces in 82 randomly displaced supercells, without the long-range forces of Born charges, for which the crystal's gap in r²SCAN is too narrow.", "The forces are those of the ferrimagnetic state that was calculated, at 0 K. Heat that the spins carry is left out, and so is their scattering of phonons. That scattering would lower the lattice's part, above all where the spins are disordered. In our test at 300 K, MnF₂, MnO and MnTe, and NiO and Fe₂O₃ with a U, came out at 0.7 to 1.4 times their measured conductivities, but Cr₂O₃ at 3.4 times.", "The strongest bonds set the cubic forces' share, which says little of a loosely held atom.", "The carriers' medians are weighted by the heat that each mode carries, and that of the free path needn't be the product of the other two. These medians follow whichever modes still carry the heat, so more scattering can raise them.", "Branches are counted from the lowest at each wavevector.", "The phonons' mesh has 441 wavevectors, and a listed mode's share of the heat is that of all its equivalent wavevectors together. The modes nearest Γ also stand for the longer waves that the mesh misses, so their shares, and those of the lowest frequencies, depend on the mesh.", "Tunnelling between branches is in the conductivity, and is left out of the shares of the heat and of the medians.", "The grains' walls are taken to scatter every phonon. The values by axis within one grain have the bulk crystal's tunnelling.", "An element's sites are numbered in the order in which the structure lists them.", "The heat capacity and the diffusivity too are the vibrations' alone.", "Wavevectors q are in the reciprocal axes of the conventional cell.", "The values leave out spin–orbit coupling.", "The remaining notes are on the crystal's structure and ground state.", "r²SCAN can choose the wrong magnetic order, or give one to a crystal that really has none."], "caution": "The crystal's structure or ground state is in some doubt; see the notes after the results.", "values": {"conductivity_W_per_m_K": 4.2, "conductivity_by_axis_W_per_m_K": {"a": 4.2, "b": 4.2, "c": 4.3}, "isotopically_pure_conductivity_W_per_m_K": 4.3, "conductivity_in_100_nm_grains_W_per_m_K": 2.0, "conductivity_by_axis_within_one_100_nm_grain_W_per_m_K": {"a": 2.0, "b": 2.0, "c": 2.1}, "frequency_below_which_heat_is_carried_in_100_nm_grains_cm-1": {"50%": 45, "90%": 79}, "percent_of_heat_by_the_lowest_three_branches_in_100_nm_grains": 81, "lattice_thermal_diffusivity_mm2_per_s": 2.0, "isochoric_heat_capacity_MJ_per_m3_K": 2.1, "heat_carriers": {"median_free_path_nm": 130, "median_speed_km_per_s": 2.3, "median_lifetime_ps": 40, "percent_of_heat_capacity_that_carries_half_the_heat": 0.3}, "frequency_below_which_heat_is_carried_cm-1": {"50%": 33, "90%": 61}, "percent_of_heat_by_frequency_cm-1": {"0 to 20": 18, "20 to 30": 23, "30 to 40": 25, "40 to 50": 14, "50 to 60": 9, "60 to 70": 5, "70 to 80": 1, "over 80": 5}, "percent_of_heat_by_branch": {"1": 43, "2": 34, "3": 14, "4": 3, "5": 1, "6": 1, "7 to 51": 5}, "modes_that_carry_the_most_heat": [{"branch": 1, "at": "q = (1/7, 0, 0)", "equivalent_wavevectors": 4, "frequency_cm-1": 13, "speed_km_per_s": 2.1, "lifetime_ps": 360, "percent_of_heat": 8.1}, {"branch": 2, "at": "q = (1/7, 0, 1/9)", "equivalent_wavevectors": 8, "frequency_cm-1": 23, "speed_km_per_s": 2.4, "lifetime_ps": 100, "percent_of_heat": 6.0}, {"branch": 1, "at": "q = (1/7, 0, 1/9)", "equivalent_wavevectors": 8, "frequency_cm-1": 23, "speed_km_per_s": 2.3, "lifetime_ps": 100, "percent_of_heat": 5.3}, {"branch": 2, "at": "q = (1/7, 0, 0)", "equivalent_wavevectors": 4, "frequency_cm-1": 18, "speed_km_per_s": 2.8, "lifetime_ps": 110, "percent_of_heat": 4.7}, {"branch": 3, "at": "q = (1/7, 0, 0)", "equivalent_wavevectors": 4, "frequency_cm-1": 32, "speed_km_per_s": 5.0, "lifetime_ps": 30, "percent_of_heat": 3.9}, {"branch": 1, "at": "q = (1/7, 1/7, 1/9)", "equivalent_wavevectors": 8, "frequency_cm-1": 25, "speed_km_per_s": 2.1, "lifetime_ps": 98, "percent_of_heat": 3.9}, {"branch": 2, "at": "q = (1/7, 1/7, 1/9)", "equivalent_wavevectors": 8, "frequency_cm-1": 33, "speed_km_per_s": 2.7, "lifetime_ps": 55, "percent_of_heat": 3.5}, {"branch": 1, "at": "q = (1/7, 1/7, 0)", "equivalent_wavevectors": 4, "frequency_cm-1": 25, "speed_km_per_s": 2.6, "lifetime_ps": 110, "percent_of_heat": 3.5}], "heat_capacity_weighted_anharmonic_linewidth_percent_of_frequency": 3.6, "cubic_forces_at_classical_thermal_displacements_percent_of_harmonic": 24, "four_phonon_percent_of_heat_carrying_phonons_scattering": 13, "tunnelling_percent_of_conductivity": 4}, "structure": {"cell": {"a": 7.555, "c": 5.341}, "sites": [["Cu", "2g", 0, 0.5, 0.5035], ["Cu", "4h", 0.2515, 0.2515, 0], ["Fe", "1a", 0, 0, 0], ["Fe", "1d", 0, 0, 0.5], ["Sn", "1c", 0.5, 0.5, 0.5], ["S", "4j", 0.2427, 0, 0.251], ["S", "4k", 0.2358, 0.5, 0.242]], "relaxed_in": "r²SCAN", "starting_structure": "a measured one from the Crystallography Open Database"}, "ground_state": {"method": "r²SCAN", "program": "dft", "energy_above_hull_meV_per_atom": 9, "magnetic_order": "ferrimagnetic"}, "notes_on_the_results": {"notes": ["The conductivity would be 14% higher without four-phonon scattering, and unchanged in the relaxation-time approximation.", "Our own correction for the longest sound waves, which phono3py's mesh samples poorly, gives 19% of the conductivity.", "Tunnelling isn't calculated again for the mean values without four-phonon scattering, with one isotope of each element and in grains, but is held at 0.17 W/(m K).", "By the fitted force constants, the lowest optical mode at Γ is 57 cm⁻¹, moving the atoms mostly perpendicular to c, with 75% of its kinetic energy on Cu (75% on Cu2) and 25% on S (15% on S1 and 11% on S2); and the lowest mode of the waves that double the cell, at X, is 41 cm⁻¹, moving the atoms mostly perpendicular to c, with 54% of its kinetic energy on Cu (40% on Cu2 and 15% on Cu1), 27% on S (20% on S1) and 18% on Fe.", "A separate calculation of its harmonic spectrum, by frozen waves, found no imaginary mode at its own wavevectors.", "The remaining notes are on the crystal's structure and ground state.", "Calculated moments can open a gap as narrow as this crystal's in one that is really a metal, as r²SCAN's do in TaSe₂, though a real gap may also be wider."]}, "run_times": {"this_property": ["Drawing of randomly displaced supercells: 2 s on 4 vCPUs (AMD EPYC).", "r²SCAN single point, 86 runs (spin-polarised): from 54 s (51 atoms, 18 k-points) to 4.5 min (85 atoms, 24 k-points) on 16 vCPUs (AMD EPYC), summing to 3.2 h.", "phono3py and FourPhonon, phonon Boltzmann transport with three-phonon scattering and randomly sampled four-phonon processes, after a fit of force constants to given forces (17 atoms, 441 three-phonon q-points): 2.6 min on 16 vCPUs (AMD EPYC).", "Together these used 53 vCPU-hours."]}}